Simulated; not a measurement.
{"formula": "V3Cr2B6", "space_group": "Cmmm", "property": "plasma frequency and Fermi velocity", "method": {"name": "r²SCAN", "program": "The DFT code and BoltzTraP2 26.3.1", "known_error": "In our tests on 28 metals, its plasma frequencies missed the measured ones by 13% in the median and were mostly too high, most of all in the magnets Fe and FeSn, at 1.7 and 2.6 times the measured."}, "notes": ["BoltzTraP2 interpolated the bands from 2645 irreducible k-points. The sums over the Fermi surface are at 300 K, without spin–orbit coupling. The plasma frequency is Drude's, unscreened. All electrons are taken to have one mean free path λ, which isn't calculated. Correlations that make electrons heavier are left out.", "The remaining notes are on the crystal's structure and ground state.", "r²SCAN puts the magnetic metals Cr, Fe and Co too low in energy beside many of their compounds, so one that has been made can seem unstable, most of all where that element is among its competing phases."], "values": {"plasma_frequency_eV": 4.15, "rms_fermi_velocity_1e5_m_per_s": 3.32, "resistivity_times_mean_free_path_1e-16_ohm_m2": 10.5, "lowest_plasma_frequency_eV": 3.5, "highest_plasma_frequency_eV": 4.5, "resistivity_times_mean_free_path_along_best_axis_1e-16_ohm_m2": 9.01, "resistivity_times_mean_free_path_along_worst_axis_1e-16_ohm_m2": 14.4}, "structure": {"cell": {"a": 2.948, "b": 20.958, "c": 2.972}, "sites": [["V", "2a", 0, 0, 0], ["V", "4j", 0, 0.1939, 0.5], ["Cr", "4i", 0, 0.3831, 0], ["B", "4i", 0, 0.2741, 0], ["B", "4j", 0, 0.0858, 0.5], ["B", "4j", 0, 0.4587, 0.5]], "relaxed_in": "r²SCAN", "starting_structure": "a calculated one, made by putting other elements into a structure from the Materials Project or the Crystallography Open Database and relaxing it with the learned potential PET-OMat"}, "ground_state": {"method": "r²SCAN", "program": "dft", "energy_above_hull_meV_per_atom": 16, "magnetic_order": "none"}, "notes_on_the_results": {"notes": ["The plasma frequency is 4.50 eV along c, 4.40 along a and 3.50 along b, with a root mean square of 4.15. On their own k-mesh, these sums have 0.50 states per eV and atom at the Fermi level.", "The resistivity times λ is 9.01 × 10⁻¹⁶ Ω m² along a, 9.44 along c and 14.4 along b, with a harmonic mean of 10.5."]}, "run_times": {"this_property": ["r²SCAN single point with band energies, 8 runs (11 atoms, 585 k-points): from 10 s (bands at 179 k-points) to 17 s (bands at 1,323 k-points) on 16 vCPUs (AMD EPYC), summing to 1.7 min.", "BoltzTraP2, band interpolation and Boltzmann transport, 4 runs (11 atoms, 8 bands): from 7 s (179 irreducible k-points) to 39 s (2,645 irreducible k-points) on 4 vCPUs (Intel Xeon), summing to 64 s.", "Together these used 31 vCPU-minutes."]}}